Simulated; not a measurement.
{"material": "TaMoN on O-terminated diamond(110)", "family": "contacts to diamond", "design": {"semiconductor": "diamond", "face": "(110)", "contact": "TaMoN", "termination": "O"}, "name": "TaMoN on O-terminated diamond(110)", "semiconductor": "diamond", "semiconductor_face": "(110)", "contact": "TaMoN", "contact_structure": "relaxed from COD 1525430", "contact_space_group": "P4/nmm", "spin": "none, so any magnetic order is left out", "terminating_element": "O", "segregated_element": null, "method": "Periodic cells of alternating semiconductor and contact, each with two interfaces and its own orientation of the contact, which takes the strain. The learned potential PET-MAD chose each cell's endings and arrangement. Our DFT code then relaxed all but the semiconductor's middle in r²SCAN (PAW, 480 eV). A barrier joins r²SCAN's Fermi level to the bulk's HSE06 band edges through the electrostatic potential in that middle, with spin–orbit coupling in the valence edge. It and the interface energy are means of the cell's two interfaces. The interface energy is against the bulk semiconductor and the strained contact, whose strain energy is the learned potential's, at the chemical potentials given, which are in the middle of any range that is left free, and against the pure element for any added atoms. That with no reservoir has each cell at the potentials that favour it least, of those that the two crystals allow. A relaxation has settled once its forces are under 0.12 eV/Å and the next step promises under 0.03 eV, or once they are under 0.35 eV/Å and two steps have gained under 0.03 eV.", "check_against_measurements": {"summary": "This method failed its comparison with measurements on such contacts. Against published hole barriers of 38 contacts on bare or terminated diamond, it was 0.62 eV off (root mean square), and 0.31 eV too high on average. The difference between two contacts or terminations was 0.66 eV off, which ties with the 0.67 eV of predicting none. Compounds and interface energies are unchecked. That comparison came before terminated faces were made to keep their order, and a rerun of most of those cases was no better. The calculated gap is 5.30 eV, against a measured 5.47 (as quoted by Baumann and Nemanich, Journal of Applied Physics 83, 2072, 1998). So these values are this method's, and aren't known to be a real contact's.", "properties": {}}, "notes": ["the interface energy includes the added atoms' binding, against their own gas or crystal, so it can be negative", "every interface is clean and at 0 K; the search lets the outer 3 to 4 Å of each crystal mix, which for a reactive metal can take up most or all of the contact, as that may be only 11 Å thick", "the search is short and can miss the lowest arrangement, and the barriers have no image lowering or band bending", "the k-mesh is shifted to leave out the zone's centre, so states at a band's very edge aren't sampled; a negative barrier means that the Fermi level lies in the band, and its size is rough", "VASP supplied the band edges' small steps from the k-mesh to the true extrema, and the spin–orbit shift", "each face has one terminating atom for each of its outer atoms, and the search favoured arrangements that keep that layer on it under the contact"], "caution": "Some of these results are doubtful; see the notes after them.", "electron_barrier_eV": 3.15, "hole_barrier_eV": 2.15, "hse06_band_gap_eV": 5.3, "interface_energy_J_per_m2": -4.37, "interface_energy_with_no_reservoir_J_per_m2": -2.78, "values_are": "means over the cells", "cells_without_a_result": 0, "barrier_standard_error_eV": 0.3, "barrier_standard_error_is": "from the 0.52 eV by which such a contact's cells usually scatter", "chemical_potentials_against_the_elements_eV": {"C": 0.0, "Ta": -0.89, "Mo": -0.89, "N": -0.89}, "cells": [{"contact_face": "(001)", "contact_strains_percent": [0.2, -5.5], "area_angstrom2": 53.8, "formula": "C180Mo24N36O24Ta36", "electron_barrier_eV": 3.45, "hole_barrier_eV": 1.84, "interface_energy_J_per_m2": -4.19, "k_mesh": [4, 4, 1], "largest_force_eV_per_angstrom": 0.158, "relaxation_settled": false, "thickest_mixed_layer_angstrom": 0.0, "contact_atoms": 96, "contact_atoms_over_3.6_angstrom_from_the_semiconductors": 80, "structure_from_the_learned_potential": {"lattice_angstrom": [[5.035, 3.561, 0.0], [-5.035, 7.121, 0.0], [-2.099, 3.86, 42.451]], "species": ["Ta", "Ta", "Ta", "Ta", "Ta", "Ta", "N", "N", "N", "N", "N", "N", "N", "N", "N", "N", "N", "N", "Ta", "Ta", "Ta", "Ta", "Ta", "Ta", "O", "O", "O", "O", "O", "O", "O", "O", "O", "O", "O", "O", "C", "C", "C", "C", "C", "C", "C", "C", "C", "C", "C", "C", "C", "C", "C", "C", "C", "C", "C", "C", "C", "C", "C", "C", "C", "C", "C", "C", "C", "C", "C", "C", "C", "C", "C", "C", "C", "C", "C", "C", "C", "C", "C", "C", "C", "C", "C", "C", "C", "C", "C", "C", "C", "C", "C", "C", "C", "C", "C", "C", "C", "C", "C", "C", "C", "C", "C", "C", "C", "C", "C", "C", "C", "C", "C", "C", "C", "C", "C", "C", "C", "C", "C", "C", "C", "C", "C", "C", "C", "C", "C", "C", "C", "C", "C", "C", "C", "C", "C", "C", "C", "C", "C", "C", "C", "C", "C", "C", "C", "C", "C", "C", "C", "C", "C", "C", "C", "C", "C", "C", "C", "C", "C", "C", "C", "C", "C", "C", "C", "C", "C", "C", "C", "C", "C", "C", "C", "C", "C", "C", "C", "C", "C", "C", "C", "C", "C", "C", "C", "C", "C", "C", "C", "C", "C", "C", "C", "C", "C", "C", "C", "C", "C", "C", "C", "C", "C", "C", "C", "C", "C", "C", "C", "C", "C", "C", "C", "C", "C", "C", "O", "O", "O", "O", "O", "O", "O", "O", "O", "O", "O", "O", "Ta", "Ta", "Ta", "Ta", "Ta", "Ta", "N", "N", "N", "N", "N", "N", "N", "N", "N", "N", "N", "N", "Ta", "Ta", "Ta", "Ta", "Ta", "Ta", "Mo", "Mo", "Mo", "Mo", "Mo", "Mo", "Mo", "Mo", "Mo", "Mo", "Mo", "Mo", "Ta", "Ta", "Ta", "Ta", "Ta", "Ta", "N", "N", "N", "N", "N", "N", "N", "N", "N", "N", "N", "N", "Ta", "Ta", "Ta", "Ta", "Ta", "Ta", "Mo", "Mo", "Mo", "Mo", "Mo", "Mo", "Mo", "Mo", "Mo", "Mo", "Mo", "Mo"], "cartesian_positions_angstrom": [[1.676, 1.925, -15.163], [0.859, 8.396, -15.15], [2.515, 6.054, -15.123], [0.004, 4.266, -15.12], [4.241, 3.704, -15.113], [-1.719, 6.616, -15.104], [-3.774, 6.943, -14.94], [2.121, 3.991, -14.933], [-1.249, 8.721, -14.917], [0.402, 6.334, -14.922], [-2.088, 4.562, -14.915], [-0.419, 2.2, -14.917], [1.79, 2.109, -13.017], [0.759, 8.24, -12.981], [2.524, 6.042, -12.955], [-0.016, 4.254, -12.943], [4.306, 3.702, -12.9], [-1.8, 6.631, -12.891], [-1.254, 8.728, -12.691], [-0.124, 2.352, -12.211], [0.112, 6.171, -12.174], [2.367, 4.124, -12.17], [-2.406, 4.328, -12.136], [-3.779, 6.902, -11.834], [1.186, 1.538, -10.887], [-1.244, 8.67, -10.862], [3.718, 5.088, -10.861], [-1.197, 5.202, -10.85], [1.231, 5.14, -10.849], [1.314, 8.752, -10.818], [-0.03, 3.363, -10.546], [2.466, 3.322, -10.516], [2.537, 6.985, -10.495], [0.038, 7.016, -10.456], [-0.027, 10.512, -10.413], [-2.525, 7.038, -10.372], [-1.265, 8.933, -9.458], [-1.282, 1.827, -9.458], [1.223, 1.804, -9.448], [1.265, 5.417, -9.446], [-1.245, 5.434, -9.437], [-3.752, 5.402, -9.394], [-0.02, 2.666, -9.388], [2.497, 2.641, -9.378], [2.522, 6.258, -9.373], [0.015, 6.263, -9.339], [-0.003, 9.77, -9.324], [-2.514, 6.249, -9.302], [1.259, 4.434, -8.227], [3.761, 4.425, -8.218], [-1.251, 4.443, -8.217], [-1.261, 7.995, -8.197], [-3.792, 7.985, -8.197], [1.268, 7.994, -8.193], [-0.004, 3.57, -8.184], [2.506, 3.552, -8.17], [-2.512, 3.575, -8.157], [0.006, 7.136, -8.139], [-0.014, 10.678, -8.134], [-2.517, 7.131, -8.116], [3.771, 5.342, -6.938], [1.247, 1.786, -6.932], [1.261, 5.346, -6.938], [-0.008, 2.677, -6.928], [-1.262, 8.907, -6.925], [-1.259, 5.347, -6.93], [2.511, 2.67, -6.917], [-3.773, 5.343, -6.921], [2.522, 6.235, -6.919], [0.001, 6.233, -6.908], [-0.002, 9.792, -6.9], [-2.52, 6.238, -6.892], [1.258, 4.448, -5.676], [-3.783, 8.008, -5.667], [3.772, 4.45, -5.671], [-1.26, 4.447, -5.671], [2.514, 3.556, -5.661], [-0.003, 3.558, -5.665], [-1.264, 8.008, -5.663], [1.256, 8.008, -5.666], [-2.521, 3.556, -5.659], [-0.002, 7.117, -5.654], [-0.007, 10.678, -5.654], [-2.521, 7.117, -5.646], [-1.26, 1.782, -4.408], [1.258, 1.781, -4.409], [0.0, 2.67, -4.407], [-1.258, 8.904, -4.406], [1.258, 5.341, -4.41], [-1.258, 5.341, -4.406], [2.516, 2.669, -4.403], [2.518, 6.229, -4.403], [-3.778, 5.339, -4.405], [-0.0, 6.229, -4.402], [-0.0, 9.792, -4.399], [-2.519, 6.229, -4.397], [-2.518, 7.121, -3.147], [1.259, 8.011, -3.147], [2.518, 3.561, -3.147], [-3.777, 8.011, -3.147], [0.0, 3.561, -3.147], [3.777, 4.451, -3.147], [0.0, 7.121, -3.147], [-1.259, 4.451, -3.147], [0.0, 0.0, -3.147], [-1.259, 8.011, -3.147], [-2.518, 3.561, -3.147], [1.259, 4.451, -3.147], [-1.259, 8.902, -1.888], [-2.518, 6.231, -1.888], [3.777, 5.341, -1.888], [2.518, 2.67, -1.888], [1.259, 5.341, -1.888], [0.0, 2.67, -1.888], [-3.777, 5.341, -1.888], [0.0, 6.231, -1.888], [1.259, 1.78, -1.888], [0.0, 9.792, -1.888], [-1.259, 5.341, -1.888], [2.518, 6.231, -1.888], [0.0, 0.0, -0.629], [-1.259, 8.011, -0.629], [0.0, 3.561, -0.629], [3.777, 4.451, -0.629], [-2.518, 3.561, -0.629], [1.259, 4.451, -0.629], [-2.518, 7.121, -0.629], [1.259, 8.011, -0.629], [2.518, 3.561, -0.629], [1.259, 0.89, -0.629], [0.0, 7.121, -0.629], [-1.259, 4.451, -0.629], [1.259, 1.78, 0.629], [0.0, 9.792, 0.629], [1.259, 5.341, 0.629], [0.0, 2.67, 0.629], [-1.259, 5.341, 0.629], [2.518, 6.231, 0.629], [-1.259, 8.902, 0.629], [-2.518, 6.231, 0.629], [-1.259, 1.78, 0.629], [2.518, 2.67, 0.629], [-3.777, 5.341, 0.629], [0.0, 6.231, 0.629], [2.518, 3.561, 1.888], [1.259, 0.89, 1.888], [-2.518, 3.561, 1.888], [1.259, 4.451, 1.888], [0.0, 7.121, 1.888], [-1.259, 4.451, 1.888], [0.0, 0.0, 1.888], [-1.259, 8.011, 1.888], [0.0, 3.561, 1.888], [3.777, 4.451, 1.888], [-2.518, 7.121, 1.888], [1.259, 8.011, 1.888], [-1.259, 1.78, 3.147], [2.518, 2.67, 3.147], [-1.259, 5.341, 3.147], [2.518, 6.231, 3.147], [-3.777, 5.341, 3.147], [0.0, 6.231, 3.147], [1.259, 1.78, 3.147], [0.0, 9.792, 3.147], [1.259, 5.341, 3.147], [0.0, 2.67, 3.147], [-1.259, 8.902, 3.147], [-2.518, 6.231, 3.147], [2.517, 3.557, 4.392], [-0.005, 3.559, 4.395], [-3.776, 8.006, 4.404], [3.772, 4.447, 4.408], [-0.001, 10.679, 4.401], [-2.518, 7.117, 4.402], [1.256, 4.447, 4.41], [-0.002, 7.117, 4.41], [2.515, 7.12, 4.408], [-1.262, 4.449, 4.412], [-1.258, 8.005, 4.414], [1.257, 8.007, 4.414], [2.517, 2.673, 5.634], [-0.005, 2.671, 5.64], [-0.001, 9.794, 5.652], [1.26, 1.782, 5.659], [-2.517, 6.232, 5.658], [2.51, 6.23, 5.661], [3.772, 5.347, 5.67], [-0.004, 6.231, 5.669], [-1.257, 8.905, 5.672], [1.25, 5.342, 5.678], [-3.778, 5.342, 5.678], [-1.265, 5.34, 5.681], [2.519, 3.57, 6.856], [-0.012, 3.552, 6.878], [0.007, 0.015, 6.884], [-2.514, 7.134, 6.896], [2.507, 7.114, 6.912], [-0.006, 7.127, 6.923], [-3.767, 7.996, 6.933], [1.243, 4.421, 6.941], [3.774, 4.434, 6.943], [-1.254, 8.0, 6.957], [-1.272, 4.423, 6.96], [1.257, 7.992, 6.966], [2.529, 2.691, 8.044], [0.003, 2.648, 8.07], [0.018, 9.821, 8.081], [-2.514, 6.255, 8.111], [2.5, 6.204, 8.12], [-0.019, 6.224, 8.13], [1.29, 1.842, 8.137], [-1.241, 8.989, 8.179], [1.226, 5.365, 8.188], [-3.77, 5.411, 8.187], [-1.282, 5.385, 8.201], [-1.262, 1.812, 8.205], [2.512, 3.481, 9.116], [-0.025, 3.391, 9.159], [0.048, 10.572, 9.199], [-2.496, 6.982, 9.235], [2.472, 6.888, 9.257], [-0.028, 6.923, 9.289], [1.315, 1.629, 9.565], [1.236, 8.697, 9.593], [-1.193, 8.762, 9.596], [-1.318, 5.084, 9.607], [3.795, 5.104, 9.607], [1.188, 5.098, 9.63], [1.259, 3.343, 10.579], [-2.407, 7.887, 10.876], [-2.674, 4.118, 10.915], [0.12, 9.73, 10.918], [-0.126, 5.909, 10.951], [3.781, 5.16, 11.435], [3.239, 3.062, 11.637], [-0.731, 3.696, 11.644], [-0.007, 7.809, 11.688], [-2.514, 6.036, 11.697], [0.76, 1.119, 11.726], [1.787, 5.65, 11.764], [-2.088, 8.119, 13.666], [-0.419, 5.758, 13.669], [0.402, 9.893, 13.672], [3.786, 5.158, 13.667], [2.12, 7.547, 13.682], [1.261, 3.379, 13.692], [3.317, 3.053, 13.847], [-0.796, 3.701, 13.856], [0.004, 7.824, 13.865], [-2.52, 6.051, 13.866], [0.858, 1.273, 13.895], [1.675, 5.481, 13.909], [3.78, 5.156, 15.837], [0.413, 9.899, 15.857], [2.105, 7.538, 15.862], [1.261, 3.375, 15.868], [-2.096, 8.12, 15.861], [-0.421, 5.755, 15.864], [0.838, 1.299, 17.402], [-2.518, 6.048, 17.407], [-0.837, 3.673, 17.406], [3.358, 3.081, 17.406], [0.001, 7.829, 17.407], [1.683, 5.454, 17.402], [3.782, 5.162, 19.274], [0.424, 9.91, 19.274], [2.103, 7.534, 19.274], [1.264, 3.381, 19.273], [-2.093, 8.128, 19.274], [-0.415, 5.755, 19.273], [0.845, 1.305, 19.621], [-2.513, 6.052, 19.623], [-0.834, 3.679, 19.622], [3.362, 3.085, 19.621], [0.006, 7.833, 19.622], [1.684, 5.458, 19.62], [3.781, 5.164, 21.578], [0.423, 9.911, 21.576], [2.103, 7.537, 21.578], [1.263, 3.383, 21.577], [-2.093, 8.131, 21.576], [-0.416, 5.757, 21.577], [0.843, 1.305, 21.921], [-2.514, 6.053, 21.922], [-0.835, 3.68, 21.922], [3.36, 3.087, 21.921], [0.004, 7.833, 21.922], [1.682, 5.46, 21.921], [3.775, 5.161, 23.798], [0.42, 9.908, 23.795], [2.1, 7.534, 23.795], [1.26, 3.381, 23.795], [-2.097, 8.129, 23.795], [-0.416, 5.754, 23.798], [0.842, 1.299, 25.338], [-2.519, 6.055, 25.335], [-0.837, 3.676, 25.33], [3.351, 3.079, 25.341], [0.007, 7.838, 25.336], [1.681, 5.456, 25.36]]}, "structure_relaxed_in_r2scan": {"lattice_angstrom": [[5.035, 3.561, 0.0], [-5.035, 7.121, 0.0], [-2.099, 3.855, 42.373]], "species": ["Ta", "Ta", "Ta", "Ta", "Ta", "Ta", "N", "N", "N", "N", "N", "N", "N", "N", "N", "N", "N", "N", "Ta", "Ta", "Ta", "Ta", "Ta", "Ta", "O", "O", "O", "O", "O", "O", "O", "O", "O", "O", "O", "O", "C", "C", "C", "C", "C", "C", "C", "C", "C", "C", "C", "C", "C", "C", "C", "C", "C", "C", "C", "C", "C", "C", "C", "C", "C", "C", "C", "C", "C", "C", "C", "C", "C", "C", "C", "C", "C", "C", "C", "C", "C", "C", "C", "C", "C", "C", "C", "C", "C", "C", "C", "C", "C", "C", "C", "C", "C", "C", "C", "C", "C", "C", "C", "C", "C", "C", "C", "C", "C", "C", "C", "C", "C", "C", "C", "C", "C", "C", "C", "C", "C", "C", "C", "C", "C", "C", "C", "C", "C", "C", "C", "C", "C", "C", "C", "C", "C", "C", "C", "C", "C", "C", "C", "C", "C", "C", "C", "C", "C", "C", "C", "C", "C", "C", "C", "C", "C", "C", "C", "C", "C", "C", "C", "C", "C", "C", "C", "C", "C", "C", "C", "C", "C", "C", "C", "C", "C", "C", "C", "C", "C", "C", "C", "C", "C", "C", "C", "C", "C", "C", "C", "C", "C", "C", "C", "C", "C", "C", "C", "C", "C", "C", "C", "C", "C", "C", "C", "C", "C", "C", "C", "C", "C", "C", "C", "C", "C", "C", "C", "C", "O", "O", "O", "O", "O", "O", "O", "O", "O", "O", "O", "O", "Ta", "Ta", "Ta", "Ta", "Ta", "Ta", "N", "N", "N", "N", "N", "N", "N", "N", "N", "N", "N", "N", "Ta", "Ta", "Ta", "Ta", "Ta", "Ta", "Mo", "Mo", "Mo", "Mo", "Mo", "Mo", "Mo", "Mo", "Mo", "Mo", "Mo", "Mo", "Ta", "Ta", "Ta", "Ta", "Ta", "Ta", "N", "N", "N", "N", "N", "N", "N", "N", "N", "N", "N", "N", "Ta", "Ta", "Ta", "Ta", "Ta", "Ta", "Mo", "Mo", "Mo", "Mo", "Mo", "Mo", "Mo", "Mo", "Mo", "Mo", "Mo", "Mo"], "cartesian_positions_angstrom": [[1.676, 1.92, -15.153], [0.86, 8.399, -15.141], [2.522, 6.048, -15.118], [0.006, 4.274, -15.116], [4.24, 3.711, -15.121], [-1.708, 6.61, -15.109], [-3.771, 6.941, -14.89], [2.12, 3.983, -14.864], [-1.249, 8.722, -14.887], [0.41, 6.338, -14.864], [-2.093, 4.559, -14.846], [-0.41, 2.201, -14.859], [1.758, 2.052, -13.006], [0.784, 8.273, -12.967], [2.529, 6.047, -12.946], [-0.007, 4.266, -12.927], [4.297, 3.708, -12.889], [-1.779, 6.614, -12.868], [-1.261, 8.727, -12.69], [-0.175, 2.33, -12.217], [0.184, 6.207, -12.17], [2.334, 4.107, -12.183], [-2.338, 4.388, -12.164], [-3.777, 6.907, -11.865], [1.185, 1.544, -10.881], [-1.243, 8.678, -10.867], [3.719, 5.074, -10.851], [-1.183, 5.233, -10.834], [1.224, 5.14, -10.838], [1.328, 8.77, -10.827], [-0.04, 3.362, -10.551], [2.464, 3.336, -10.509], [2.533, 7.0, -10.502], [0.06, 7.031, -10.439], [-0.015, 10.518, -10.425], [-2.536, 7.058, -10.363], [-1.258, 8.928, -9.468], [-1.285, 1.82, -9.462], [1.225, 1.804, -9.455], [1.263, 5.412, -9.446], [-1.238, 5.433, -9.436], [-3.742, 5.401, -9.398], [-0.021, 2.668, -9.398], [2.496, 2.65, -9.385], [2.523, 6.269, -9.387], [0.019, 6.271, -9.337], [0.006, 9.774, -9.34], [-2.508, 6.258, -9.306], [1.262, 4.437, -8.229], [3.767, 4.427, -8.222], [-1.25, 4.442, -8.22], [-1.261, 7.993, -8.202], [-3.791, 7.986, -8.204], [1.272, 8.001, -8.192], [-0.002, 3.57, -8.184], [2.511, 3.556, -8.168], [-2.511, 3.576, -8.158], [0.01, 7.139, -8.134], [-0.01, 10.673, -8.138], [-2.516, 7.13, -8.114], [3.772, 5.344, -6.944], [1.251, 1.784, -6.939], [1.261, 5.34, -6.938], [-0.003, 2.674, -6.93], [-1.261, 8.906, -6.934], [-1.254, 5.346, -6.933], [2.513, 2.67, -6.919], [-3.773, 5.348, -6.92], [2.519, 6.233, -6.92], [0.005, 6.233, -6.907], [-0.004, 9.792, -6.901], [-2.516, 6.236, -6.891], [1.262, 4.448, -5.671], [-3.78, 8.01, -5.669], [3.775, 4.451, -5.675], [-1.255, 4.448, -5.672], [2.518, 3.558, -5.664], [0.001, 3.558, -5.667], [-1.259, 8.012, -5.665], [1.26, 8.009, -5.664], [-2.516, 3.561, -5.663], [0.0, 7.121, -5.657], [-0.004, 10.68, -5.656], [-2.516, 7.122, -5.649], [-1.264, 1.78, -4.411], [1.258, 1.781, -4.409], [-0.002, 2.668, -4.407], [-1.257, 8.904, -4.406], [1.257, 5.342, -4.408], [-1.258, 5.341, -4.408], [2.518, 2.67, -4.405], [2.516, 6.233, -4.407], [-3.774, 5.341, -4.404], [-0.0, 6.233, -4.404], [0.002, 9.794, -4.401], [-2.516, 6.233, -4.399], [-2.518, 7.121, -3.147], [1.259, 8.011, -3.147], [2.518, 3.561, -3.147], [-3.777, 8.011, -3.147], [0.0, 3.561, -3.147], [3.777, 4.451, -3.147], [0.0, 7.121, -3.147], [-1.259, 4.451, -3.147], [0.0, 0.0, -3.147], [-1.259, 8.011, -3.147], [-2.518, 3.561, -3.147], [1.259, 4.451, -3.147], [-1.259, 8.902, -1.888], [-2.518, 6.231, -1.888], [3.777, 5.341, -1.888], [2.518, 2.67, -1.888], [1.259, 5.341, -1.888], [0.0, 2.67, -1.888], [-3.777, 5.341, -1.888], [0.0, 6.231, -1.888], [1.259, 1.78, -1.888], [0.0, 9.792, -1.888], [-1.259, 5.341, -1.888], [2.518, 6.231, -1.888], [0.0, 0.0, -0.629], [-1.259, 8.011, -0.629], [0.0, 3.561, -0.629], [3.777, 4.451, -0.629], [-2.518, 3.561, -0.629], [1.259, 4.451, -0.629], [-2.518, 7.121, -0.629], [1.259, 8.011, -0.629], [2.518, 3.561, -0.629], [1.259, 0.89, -0.629], [0.0, 7.121, -0.629], [-1.259, 4.451, -0.629], [1.259, 1.78, 0.629], [0.0, 9.792, 0.629], [1.259, 5.341, 0.629], [0.0, 2.67, 0.629], [-1.259, 5.341, 0.629], [2.518, 6.231, 0.629], [-1.259, 8.902, 0.629], [-2.518, 6.231, 0.629], [-1.259, 1.78, 0.629], [2.518, 2.67, 0.629], [-3.777, 5.341, 0.629], [0.0, 6.231, 0.629], [2.518, 3.561, 1.888], [1.259, 0.89, 1.888], [-2.518, 3.561, 1.888], [1.259, 4.451, 1.888], [0.0, 7.121, 1.888], [-1.259, 4.451, 1.888], [0.0, 0.0, 1.888], [-1.259, 8.011, 1.888], [0.0, 3.561, 1.888], [3.777, 4.451, 1.888], [-2.518, 7.121, 1.888], [1.259, 8.011, 1.888], [-1.259, 1.78, 3.147], [2.518, 2.67, 3.147], [-1.259, 5.341, 3.147], [2.518, 6.231, 3.147], [-3.777, 5.341, 3.147], [0.0, 6.231, 3.147], [1.259, 1.78, 3.147], [0.0, 9.792, 3.147], [1.259, 5.341, 3.147], [0.0, 2.67, 3.147], [-1.259, 8.902, 3.147], [-2.518, 6.231, 3.147], [2.52, 3.56, 4.392], [-0.001, 3.56, 4.396], [-3.774, 8.01, 4.408], [3.777, 4.451, 4.409], [0.002, 10.682, 4.396], [-2.515, 7.12, 4.403], [1.258, 4.45, 4.409], [0.002, 7.12, 4.41], [2.517, 7.119, 4.405], [-1.259, 4.449, 4.414], [-1.255, 8.01, 4.412], [1.263, 8.011, 4.416], [2.522, 2.674, 5.634], [-0.002, 2.673, 5.642], [0.007, 9.798, 5.65], [1.264, 1.788, 5.663], [-2.512, 6.233, 5.661], [2.514, 6.23, 5.662], [3.777, 5.348, 5.676], [-0.001, 6.233, 5.672], [-1.25, 8.907, 5.675], [1.252, 5.343, 5.68], [-3.773, 5.344, 5.684], [-1.261, 5.341, 5.686], [2.518, 3.568, 6.856], [-0.011, 3.551, 6.881], [0.01, 0.018, 6.88], [-2.508, 7.134, 6.901], [2.51, 7.113, 6.913], [-0.003, 7.127, 6.928], [-3.762, 7.999, 6.934], [1.244, 4.425, 6.946], [3.774, 4.431, 6.942], [-1.248, 8.003, 6.962], [-1.27, 4.424, 6.963], [1.26, 7.995, 6.971], [2.526, 2.694, 8.046], [0.004, 2.647, 8.08], [0.02, 9.829, 8.081], [-2.511, 6.265, 8.128], [2.494, 6.206, 8.129], [-0.022, 6.224, 8.141], [1.293, 1.837, 8.142], [-1.239, 8.992, 8.179], [1.222, 5.36, 8.198], [-3.772, 5.411, 8.188], [-1.284, 5.375, 8.204], [-1.26, 1.802, 8.21], [2.498, 3.492, 9.103], [-0.015, 3.39, 9.165], [0.06, 10.59, 9.182], [-2.502, 6.995, 9.244], [2.465, 6.894, 9.251], [-0.045, 6.919, 9.293], [1.324, 1.644, 9.57], [1.225, 8.699, 9.58], [-1.183, 8.788, 9.577], [-1.318, 5.071, 9.594], [3.79, 5.113, 9.61], [1.184, 5.102, 9.624], [1.257, 3.342, 10.606], [-2.339, 7.944, 10.906], [-2.702, 4.104, 10.925], [0.183, 9.764, 10.912], [-0.176, 5.888, 10.959], [3.773, 5.163, 11.432], [3.255, 3.05, 11.611], [-0.739, 3.704, 11.631], [-0.009, 7.824, 11.67], [-2.508, 6.044, 11.688], [0.783, 1.149, 11.71], [1.757, 5.61, 11.748], [-2.094, 8.117, 13.589], [-0.411, 5.758, 13.602], [0.409, 9.896, 13.606], [3.785, 5.158, 13.629], [2.12, 7.54, 13.608], [1.264, 3.377, 13.632], [3.327, 3.047, 13.851], [-0.797, 3.708, 13.864], [0.005, 7.832, 13.859], [-2.515, 6.045, 13.861], [0.859, 1.275, 13.884], [1.675, 5.478, 13.895], [3.784, 5.157, 15.795], [0.418, 9.902, 15.81], [2.111, 7.536, 15.814], [1.266, 3.376, 15.826], [-2.092, 8.122, 15.812], [-0.415, 5.755, 15.818], [0.845, 1.3, 17.349], [-2.513, 6.048, 17.35], [-0.834, 3.674, 17.351], [3.364, 3.08, 17.351], [0.006, 7.829, 17.35], [1.685, 5.455, 17.35], [3.782, 5.158, 19.215], [0.426, 9.905, 19.216], [2.104, 7.532, 19.216], [1.265, 3.378, 19.214], [-2.091, 8.124, 19.216], [-0.414, 5.752, 19.216], [0.845, 1.301, 19.591], [-2.512, 6.048, 19.592], [-0.833, 3.674, 19.591], [3.362, 3.081, 19.591], [0.006, 7.828, 19.592], [1.684, 5.454, 19.592], [3.782, 5.158, 21.524], [0.426, 9.905, 21.524], [2.105, 7.532, 21.525], [1.264, 3.378, 21.525], [-2.092, 8.125, 21.524], [-0.414, 5.751, 21.524], [0.846, 1.3, 21.9], [-2.513, 6.049, 21.9], [-0.833, 3.674, 21.902], [3.363, 3.081, 21.9], [0.005, 7.829, 21.901], [1.685, 5.454, 21.901], [3.782, 5.157, 23.767], [0.425, 9.906, 23.766], [2.103, 7.532, 23.765], [1.266, 3.377, 23.765], [-2.092, 8.126, 23.766], [-0.413, 5.752, 23.766], [0.846, 1.298, 25.304], [-2.513, 6.052, 25.298], [-0.833, 3.673, 25.29], [3.355, 3.078, 25.306], [0.013, 7.833, 25.302], [1.686, 5.454, 25.321]]}}, {"contact_face": "(001)", "contact_strains_percent": [0.2, -5.5], "area_angstrom2": 53.8, "formula": "C180Mo24N36O24Ta36", "electron_barrier_eV": 2.82, "hole_barrier_eV": 2.48, "interface_energy_J_per_m2": -4.5, "rough_electron_barriers_at_the_semiconductors_upper_and_lower_faces_from_the_field_in_its_middle_eV": [2.59, 3.05], "k_mesh": [6, 2, 1], "largest_force_eV_per_angstrom": 0.293, "relaxation_settled": true, "thickest_mixed_layer_angstrom": 0.0, "contact_atoms": 96, "contact_atoms_over_3.6_angstrom_from_the_semiconductors": 80, "structure_from_the_learned_potential": {"lattice_angstrom": [[2.518, 3.561, 0.0], [-10.071, 7.121, 0.0], [-1.131, -1.551, 42.286]], "species": ["Ta", "Ta", "Ta", "Ta", "Ta", "Ta", "N", "N", "N", "N", "N", "N", "N", "N", "N", "N", "N", "N", "Ta", "Ta", "Ta", "Ta", "Ta", "Ta", "O", "O", "O", "O", "O", "O", "O", "O", "O", "O", "O", "O", "C", "C", "C", "C", "C", "C", "C", "C", "C", "C", "C", "C", "C", "C", "C", "C", "C", "C", "C", "C", "C", "C", "C", "C", "C", "C", "C", "C", "C", "C", "C", "C", "C", "C", "C", "C", "C", "C", "C", "C", "C", "C", "C", "C", "C", "C", "C", "C", "C", "C", "C", "C", "C", "C", "C", "C", "C", "C", "C", "C", "C", "C", "C", "C", "C", "C", "C", "C", "C", "C", "C", "C", "C", "C", "C", "C", "C", "C", "C", "C", "C", "C", "C", "C", "C", "C", "C", "C", "C", "C", "C", "C", "C", "C", "C", "C", "C", "C", "C", "C", "C", "C", "C", "C", "C", "C", "C", "C", "C", "C", "C", "C", "C", "C", "C", "C", "C", "C", "C", "C", "C", "C", "C", "C", "C", "C", "C", "C", "C", "C", "C", "C", "C", "C", "C", "C", "C", "C", "C", "C", "C", "C", "C", "C", "C", "C", "C", "C", "C", "C", "C", "C", "C", "C", "C", "C", "C", "C", "C", "C", "C", "C", "C", "C", "C", "C", "C", "C", "C", "C", "C", "C", "C", "C", "C", "C", "C", "C", "C", "C", "O", "O", "O", "O", "O", "O", "O", "O", "O", "O", "O", "O", "Ta", "Ta", "Ta", "Ta", "Ta", "Ta", "N", "N", "N", "N", "N", "N", "N", "N", "N", "N", "N", "N", "Ta", "Ta", "Ta", "Ta", "Ta", "Ta", "Mo", "Mo", "Mo", "Mo", "Mo", "Mo", "Mo", "Mo", "Mo", "Mo", "Mo", "Mo", "Ta", "Ta", "Ta", "Ta", "Ta", "Ta", "N", "N", "N", "N", "N", "N", "N", "N", "N", "N", "N", "N", "Ta", "Ta", "Ta", "Ta", "Ta", "Ta", "Mo", "Mo", "Mo", "Mo", "Mo", "Mo", "Mo", "Mo", "Mo", "Mo", "Mo", "Mo"], "cartesian_positions_angstrom": [[-5.324, 8.09, -13.827], [1.363, 3.336, -13.804], [-8.271, 7.498, -13.806], [-1.98, 5.705, -13.778], [-4.918, 5.13, -13.767], [-1.56, 2.744, -13.743], [-6.594, 6.32, -13.591], [0.118, 1.55, -13.568], [-3.245, 3.931, -13.543], [-0.3, 4.529, -13.535], [-3.652, 6.906, -13.522], [-7.01, 9.28, -13.522], [-5.312, 8.123, -11.672], [1.358, 3.305, -11.636], [-1.996, 5.692, -11.609], [-4.943, 5.162, -11.596], [-8.257, 7.504, -11.593], [-1.545, 2.742, -11.577], [-6.998, 9.295, -11.14], [-3.693, 6.946, -10.98], [-0.304, 4.472, -10.91], [-3.308, 3.891, -10.82], [-6.56, 6.457, -10.723], [0.145, 1.482, -10.724], [-6.367, 4.8, -9.572], [-6.435, 8.268, -9.562], [-7.416, 10.373, -9.557], [-2.347, 6.78, -9.526], [-0.101, 3.098, -9.485], [-1.35, 1.316, -9.451], [-5.046, 6.54, -9.408], [-1.29, 4.927, -9.334], [-3.597, 5.035, -9.304], [-2.523, 3.072, -9.293], [-8.719, 8.655, -9.212], [-7.678, 6.445, -9.169], [-3.788, 7.99, -8.209], [-5.003, 3.63, -8.196], [-6.327, 7.971, -8.168], [-10.048, 7.141, -8.175], [1.244, 4.373, -8.167], [-5.046, 7.148, -8.166], [-0.009, 3.529, -8.145], [-1.246, 4.4, -8.09], [-3.746, 4.464, -8.081], [-2.525, 3.581, -8.051], [-8.809, 7.991, -8.048], [-7.575, 7.134, -8.033], [-6.298, 5.362, -6.954], [-2.502, 6.23, -6.949], [-6.298, 8.914, -6.942], [-7.554, 9.763, -6.948], [-0.004, 2.618, -6.924], [-5.041, 6.234, -6.936], [-1.264, 1.761, -6.939], [-3.771, 5.379, -6.913], [-1.252, 5.342, -6.909], [-2.514, 2.638, -6.889], [-7.556, 6.22, -6.871], [1.259, 1.776, -6.881], [-5.026, 3.573, -5.683], [-6.287, 4.447, -5.685], [1.254, 4.432, -5.679], [-5.038, 7.129, -5.677], [-6.302, 8.006, -5.666], [-7.556, 10.674, -5.676], [-0.009, 3.55, -5.668], [-3.766, 4.458, -5.663], [-1.261, 4.443, -5.654], [-2.512, 3.555, -5.649], [-7.557, 7.113, -5.633], [-8.82, 8.005, -5.642], [-2.515, 6.238, -4.412], [-1.258, 1.774, -4.414], [-5.035, 6.231, -4.413], [-6.298, 5.345, -4.415], [-6.298, 8.908, -4.407], [-7.56, 9.787, -4.411], [-1.261, 5.342, -4.408], [-3.771, 5.345, -4.41], [-0.003, 2.665, -4.405], [-2.517, 2.667, -4.399], [-7.555, 6.232, -4.392], [1.253, 1.774, -4.4], [-7.553, 7.121, -3.147], [-6.294, 8.011, -3.147], [-2.518, 7.121, -3.147], [-3.777, 4.451, -3.147], [-5.036, 7.121, -3.147], [-3.777, 8.011, -3.147], [-2.518, 3.561, -3.147], [-1.259, 4.451, -3.147], [-7.553, 10.682, -3.147], [-8.812, 8.011, -3.147], [0.0, 3.561, -3.147], [-1.259, 0.89, -3.147], [-6.294, 8.902, -1.888], [-7.553, 6.231, -1.888], [-3.777, 5.341, -1.888], [-2.518, 6.231, -1.888], [-6.294, 5.341, -1.888], [-5.036, 6.231, -1.888], [-1.259, 5.341, -1.888], [-2.518, 2.67, -1.888], [-8.812, 8.902, -1.888], [-7.553, 9.792, -1.888], [-1.259, 1.78, -1.888], [0.0, 2.67, -1.888], [-7.553, 7.121, -0.629], [-6.294, 8.011, -0.629], [-2.518, 7.121, -0.629], [-3.777, 4.451, -0.629], [-5.036, 7.121, -0.629], [-3.777, 8.011, -0.629], [-2.518, 3.561, -0.629], [-1.259, 4.451, -0.629], [-7.553, 10.682, -0.629], [-8.812, 8.011, -0.629], [0.0, 3.561, -0.629], [1.259, 4.451, -0.629], [-6.294, 8.902, 0.629], [-7.553, 6.231, 0.629], [-3.777, 5.341, 0.629], [-2.518, 6.231, 0.629], [-6.294, 5.341, 0.629], [-5.036, 6.231, 0.629], [-1.259, 5.341, 0.629], [-2.518, 2.67, 0.629], [-8.812, 8.902, 0.629], [-7.553, 9.792, 0.629], [-1.259, 1.78, 0.629], [0.0, 2.67, 0.629], [-7.553, 7.121, 1.888], [-6.294, 8.011, 1.888], [-2.518, 7.121, 1.888], [-3.777, 4.451, 1.888], [-5.036, 7.121, 1.888], [-3.777, 8.011, 1.888], [-2.518, 3.561, 1.888], [-1.259, 4.451, 1.888], [-7.553, 10.682, 1.888], [-8.812, 8.011, 1.888], [0.0, 3.561, 1.888], [1.259, 4.451, 1.888], [-6.294, 8.902, 3.147], [-7.553, 6.231, 3.147], [-3.777, 5.341, 3.147], [-2.518, 6.231, 3.147], [-6.294, 5.341, 3.147], [-5.036, 6.231, 3.147], [-1.259, 5.341, 3.147], [-2.518, 2.67, 3.147], [-8.812, 8.902, 3.147], [-7.553, 9.792, 3.147], [-1.259, 1.78, 3.147], [0.0, 2.67, 3.147], [-3.776, 8.013, 4.408], [-3.774, 4.464, 4.406], [-5.036, 7.121, 4.398], [2.516, 3.564, 4.399], [-1.257, 4.458, 4.405], [-2.516, 3.574, 4.399], [-7.557, 7.116, 4.403], [-8.811, 8.006, 4.406], [-6.298, 8.004, 4.41], [1.261, 4.454, 4.41], [-5.028, 3.57, 4.407], [0.002, 3.571, 4.407], [-5.035, 6.239, 5.65], [-6.29, 5.339, 5.658], [-3.762, 5.367, 5.659], [-7.563, 9.783, 5.654], [-2.509, 2.693, 5.66], [-7.556, 6.22, 5.668], [-1.246, 5.364, 5.654], [1.25, 1.769, 5.664], [-1.257, 1.789, 5.674], [-2.5, 6.254, 5.673], [-6.304, 8.893, 5.669], [0.002, 2.676, 5.674], [-5.036, 7.127, 6.904], [-3.77, 8.013, 6.91], [-7.568, 10.66, 6.908], [-3.731, 4.51, 6.917], [-2.485, 3.596, 6.92], [-1.237, 4.492, 6.912], [-8.831, 7.984, 6.922], [1.255, 4.448, 6.936], [-7.584, 7.083, 6.93], [-6.321, 7.975, 6.936], [-4.993, 3.619, 6.932], [0.002, 3.568, 6.944], [-5.026, 6.245, 8.114], [-6.29, 5.332, 8.126], [-7.592, 9.736, 8.148], [-1.218, 5.411, 8.165], [-3.709, 5.443, 8.17], [-2.48, 2.699, 8.177], [1.228, 1.749, 8.184], [-1.255, 1.804, 8.202], [-7.608, 6.139, 8.203], [0.002, 2.646, 8.212], [-2.455, 6.323, 8.222], [-6.354, 8.831, 8.222], [2.467, 3.531, 9.327], [-1.187, 4.482, 9.345], [-2.443, 3.665, 9.354], [-3.61, 4.58, 9.371], [-8.894, 7.908, 9.388], [1.264, 4.42, 9.411], [0.014, 3.593, 9.417], [-7.702, 7.016, 9.416], [-5.321, 6.904, 9.43], [-5.97, 4.707, 9.454], [-6.475, 7.826, 9.482], [-4.838, 3.774, 9.507], [-4.393, 7.594, 10.152], [-5.651, 5.831, 10.273], [-7.616, 9.96, 10.47], [-3.469, 5.288, 10.538], [-1.192, 5.122, 10.538], [-2.443, 3.225, 10.646], [-7.781, 6.321, 10.66], [-8.918, 8.344, 10.667], [-1.215, 1.349, 10.732], [-0.047, 3.182, 10.764], [-6.422, 8.056, 10.879], [-4.85, 3.556, 10.931], [-3.197, 4.15, 12.127], [-0.19, 4.685, 12.123], [-6.818, 9.594, 12.133], [0.193, 1.769, 12.183], [-6.496, 6.569, 12.248], [-3.557, 7.132, 12.554], [1.542, 3.538, 12.87], [-1.447, 2.996, 12.879], [-4.813, 5.393, 12.892], [-1.818, 5.862, 12.906], [-5.207, 8.364, 12.92], [-8.155, 7.74, 12.924], [-3.51, 7.136, 14.733], [-6.459, 6.548, 14.805], [0.247, 1.789, 14.824], [-0.151, 4.745, 14.838], [-3.124, 4.159, 14.835], [-6.878, 9.504, 14.856], [-1.435, 2.977, 15.046], [1.515, 3.56, 15.062], [-1.825, 5.909, 15.07], [-8.147, 7.729, 15.082], [-5.212, 8.335, 15.097], [-4.783, 5.36, 15.097], [0.242, 1.79, 17.034], [-6.888, 9.506, 17.047], [-3.108, 4.156, 17.031], [-0.17, 4.75, 17.037], [-6.466, 6.54, 17.028], [-3.525, 7.128, 16.996], [-8.145, 7.723, 18.585], [-5.201, 8.312, 18.575], [-1.432, 2.973, 18.586], [1.504, 3.569, 18.588], [-4.788, 5.349, 18.572], [-1.855, 5.943, 18.576], [0.251, 1.789, 20.451], [-6.882, 9.504, 20.446], [-3.107, 4.163, 20.442], [-0.169, 4.756, 20.448], [-6.461, 6.536, 20.441], [-3.525, 7.13, 20.442], [-8.139, 7.724, 20.808], [-5.202, 8.318, 20.803], [-1.428, 2.977, 20.809], [1.511, 3.57, 20.812], [-4.783, 5.351, 20.801], [-1.847, 5.944, 20.804], [0.249, 1.79, 22.758], [-6.883, 9.505, 22.756], [-3.108, 4.164, 22.754], [-0.17, 4.757, 22.756], [-6.463, 6.538, 22.755], [-3.527, 7.132, 22.753], [-8.143, 7.724, 23.112], [-5.206, 8.318, 23.113], [-1.431, 2.977, 23.112], [1.507, 3.57, 23.114], [-4.786, 5.35, 23.111], [-1.85, 5.944, 23.109], [0.242, 1.789, 24.988], [-6.891, 9.505, 24.982], [-3.112, 4.162, 24.987], [-0.179, 4.757, 24.984], [-6.467, 6.537, 24.985], [-3.526, 7.127, 24.982], [-8.15, 7.726, 26.539], [-5.206, 8.317, 26.514], [-1.439, 2.975, 26.538], [1.496, 3.57, 26.527], [-4.785, 5.347, 26.537], [-1.853, 5.939, 26.542]]}, "structure_relaxed_in_r2scan": {"lattice_angstrom": [[2.518, 3.561, 0.0], [-10.071, 7.121, 0.0], [-1.128, -1.585, 42.156]], "species": ["Ta", "Ta", "Ta", "Ta", "Ta", "Ta", "N", "N", "N", "N", "N", "N", "N", "N", "N", "N", "N", "N", "Ta", "Ta", "Ta", "Ta", "Ta", "Ta", "O", "O", "O", "O", "O", "O", "O", "O", "O", "O", "O", "O", "C", "C", "C", "C", "C", "C", "C", "C", "C", "C", "C", "C", "C", "C", "C", "C", "C", "C", "C", "C", "C", "C", "C", "C", "C", "C", "C", "C", "C", "C", "C", "C", "C", "C", "C", "C", "C", "C", "C", "C", "C", "C", "C", "C", "C", "C", "C", "C", "C", "C", "C", "C", "C", "C", "C", "C", "C", "C", "C", "C", "C", "C", "C", "C", "C", "C", "C", "C", "C", "C", "C", "C", "C", "C", "C", "C", "C", "C", "C", "C", "C", "C", "C", "C", "C", "C", "C", "C", "C", "C", "C", "C", "C", "C", "C", "C", "C", "C", "C", "C", "C", "C", "C", "C", "C", "C", "C", "C", "C", "C", "C", "C", "C", "C", "C", "C", "C", "C", "C", "C", "C", "C", "C", "C", "C", "C", "C", "C", "C", "C", "C", "C", "C", "C", "C", "C", "C", "C", "C", "C", "C", "C", "C", "C", "C", "C", "C", "C", "C", "C", "C", "C", "C", "C", "C", "C", "C", "C", "C", "C", "C", "C", "C", "C", "C", "C", "C", "C", "C", "C", "C", "C", "C", "C", "C", "C", "C", "C", "C", "C", "O", "O", "O", "O", "O", "O", "O", "O", "O", "O", "O", "O", "Ta", "Ta", "Ta", "Ta", "Ta", "Ta", "N", "N", "N", "N", "N", "N", "N", "N", "N", "N", "N", "N", "Ta", "Ta", "Ta", "Ta", "Ta", "Ta", "Mo", "Mo", "Mo", "Mo", "Mo", "Mo", "Mo", "Mo", "Mo", "Mo", "Mo", "Mo", "Ta", "Ta", "Ta", "Ta", "Ta", "Ta", "N", "N", "N", "N", "N", "N", "N", "N", "N", "N", "N", "N", "Ta", "Ta", "Ta", "Ta", "Ta", "Ta", "Mo", "Mo", "Mo", "Mo", "Mo", "Mo", "Mo", "Mo", "Mo", "Mo", "Mo", "Mo"], "cartesian_positions_angstrom": [[-5.315, 8.113, -13.789], [1.371, 3.375, -13.774], [-8.262, 7.525, -13.778], [-1.968, 5.735, -13.772], [-4.907, 5.158, -13.757], [-1.55, 2.768, -13.746], [-6.588, 6.342, -13.49], [0.131, 1.582, -13.471], [-3.232, 3.959, -13.468], [-0.298, 4.552, -13.467], [-3.639, 6.933, -13.44], [-7.003, 9.307, -13.435], [-5.313, 8.125, -11.633], [1.369, 3.363, -11.604], [-1.981, 5.716, -11.593], [-4.929, 5.199, -11.574], [-8.252, 7.53, -11.543], [-1.538, 2.752, -11.565], [-7.001, 9.318, -11.123], [-3.662, 6.962, -10.994], [-0.313, 4.513, -10.909], [-3.278, 3.947, -10.838], [-6.552, 6.462, -10.743], [0.129, 1.517, -10.754], [-6.355, 4.812, -9.573], [-6.451, 8.294, -9.54], [-7.412, 10.386, -9.534], [-2.354, 6.793, -9.517], [-0.081, 3.144, -9.495], [-1.319, 1.348, -9.427], [-5.058, 6.568, -9.403], [-1.273, 4.979, -9.313], [-3.607, 5.05, -9.3], [-2.52, 3.104, -9.31], [-8.753, 8.678, -9.203], [-7.644, 6.449, -9.161], [-3.792, 8.009, -8.222], [-5.01, 3.631, -8.203], [-6.33, 7.991, -8.171], [-10.041, 7.141, -8.169], [1.254, 4.391, -8.169], [-5.048, 7.154, -8.168], [-0.004, 3.541, -8.155], [-1.238, 4.427, -8.103], [-3.746, 4.478, -8.094], [-2.523, 3.583, -8.071], [-8.807, 8.004, -8.049], [-7.57, 7.146, -8.033], [-6.295, 5.365, -6.96], [-2.506, 6.235, -6.956], [-6.296, 8.919, -6.939], [-7.55, 9.771, -6.939], [-0.006, 2.631, -6.934], [-5.038, 6.239, -6.936], [-1.267, 1.768, -6.932], [-3.77, 5.379, -6.913], [-1.248, 5.354, -6.91], [-2.515, 2.653, -6.896], [-7.553, 6.227, -6.871], [1.257, 1.786, -6.869], [-5.03, 3.572, -5.685], [-6.29, 4.451, -5.691], [1.256, 4.438, -5.675], [-5.036, 7.128, -5.674], [-6.297, 8.008, -5.67], [-7.553, 10.681, -5.668], [-0.01, 3.558, -5.673], [-3.775, 4.464, -5.665], [-1.264, 4.456, -5.659], [-2.516, 3.565, -5.649], [-7.555, 7.117, -5.634], [-8.813, 8.011, -5.636], [-2.518, 6.234, -4.414], [-1.262, 1.774, -4.41], [-5.035, 6.232, -4.41], [-6.294, 5.341, -4.415], [-6.293, 8.902, -4.408], [-7.556, 9.787, -4.407], [-1.26, 5.342, -4.402], [-3.775, 5.342, -4.407], [-0.004, 2.667, -4.408], [-2.518, 2.67, -4.401], [-7.551, 6.232, -4.395], [1.254, 1.778, -4.395], [-7.553, 7.121, -3.147], [-6.294, 8.011, -3.147], [-2.518, 7.121, -3.147], [-3.777, 4.451, -3.147], [-5.036, 7.121, -3.147], [-3.777, 8.011, -3.147], [-2.518, 3.561, -3.147], [-1.259, 4.451, -3.147], [-7.553, 10.682, -3.147], [-8.812, 8.011, -3.147], [0.0, 3.561, -3.147], [-1.259, 0.89, -3.147], [-6.294, 8.902, -1.888], [-7.553, 6.231, -1.888], [-3.777, 5.341, -1.888], [-2.518, 6.231, -1.888], [-6.294, 5.341, -1.888], [-5.036, 6.231, -1.888], [-1.259, 5.341, -1.888], [-2.518, 2.67, -1.888], [-8.812, 8.902, -1.888], [-7.553, 9.792, -1.888], [-1.259, 1.78, -1.888], [0.0, 2.67, -1.888], [-7.553, 7.121, -0.629], [-6.294, 8.011, -0.629], [-2.518, 7.121, -0.629], [-3.777, 4.451, -0.629], [-5.036, 7.121, -0.629], [-3.777, 8.011, -0.629], [-2.518, 3.561, -0.629], [-1.259, 4.451, -0.629], [-7.553, 10.682, -0.629], [-8.812, 8.011, -0.629], [0.0, 3.561, -0.629], [1.259, 4.451, -0.629], [-6.294, 8.902, 0.629], [-7.553, 6.231, 0.629], [-3.777, 5.341, 0.629], [-2.518, 6.231, 0.629], [-6.294, 5.341, 0.629], [-5.036, 6.231, 0.629], [-1.259, 5.341, 0.629], [-2.518, 2.67, 0.629], [-8.812, 8.902, 0.629], [-7.553, 9.792, 0.629], [-1.259, 1.78, 0.629], [0.0, 2.67, 0.629], [-7.553, 7.121, 1.888], [-6.294, 8.011, 1.888], [-2.518, 7.121, 1.888], [-3.777, 4.451, 1.888], [-5.036, 7.121, 1.888], [-3.777, 8.011, 1.888], [-2.518, 3.561, 1.888], [-1.259, 4.451, 1.888], [-7.553, 10.682, 1.888], [-8.812, 8.011, 1.888], [0.0, 3.561, 1.888], [1.259, 4.451, 1.888], [-6.294, 8.902, 3.147], [-7.553, 6.231, 3.147], [-3.777, 5.341, 3.147], [-2.518, 6.231, 3.147], [-6.294, 5.341, 3.147], [-5.036, 6.231, 3.147], [-1.259, 5.341, 3.147], [-2.518, 2.67, 3.147], [-8.812, 8.902, 3.147], [-7.553, 9.792, 3.147], [-1.259, 1.78, 3.147], [0.0, 2.67, 3.147], [-3.774, 8.014, 4.405], [-3.767, 4.463, 4.404], [-5.037, 7.123, 4.4], [2.51, 3.554, 4.401], [-1.254, 4.458, 4.408], [-2.512, 3.568, 4.404], [-7.563, 7.113, 4.406], [-8.821, 8.005, 4.408], [-6.303, 8.004, 4.41], [1.259, 4.455, 4.412], [-5.025, 3.573, 4.407], [0.002, 3.564, 4.409], [-5.033, 6.237, 5.652], [-6.293, 5.341, 5.658], [-3.759, 5.364, 5.659], [-7.566, 9.778, 5.654], [-2.51, 2.69, 5.666], [-7.567, 6.21, 5.665], [-1.245, 5.36, 5.662], [1.249, 1.769, 5.665], [-1.26, 1.788, 5.675], [-2.498, 6.253, 5.672], [-6.314, 8.885, 5.672], [-0.001, 2.67, 5.673], [-5.042, 7.133, 6.9], [-3.77, 8.008, 6.907], [-7.569, 10.652, 6.904], [-3.742, 4.497, 6.915], [-2.494, 3.59, 6.924], [-1.246, 4.482, 6.92], [-8.836, 7.98, 6.919], [1.258, 4.443, 6.932], [-7.59, 7.074, 6.93], [-6.331, 7.971, 6.941], [-5.002, 3.604, 6.944], [-0.002, 3.569, 6.938], [-5.027, 6.255, 8.116], [-6.298, 5.332, 8.128], [-7.596, 9.741, 8.145], [-1.219, 5.397, 8.173], [-3.72, 5.433, 8.161], [-2.485, 2.692, 8.181], [1.229, 1.748, 8.177], [-1.253, 1.794, 8.198], [-7.617, 6.136, 8.194], [0.001, 2.648, 8.209], [-2.459, 6.305, 8.233], [-6.365, 8.828, 8.228], [2.458, 3.522, 9.334], [-1.191, 4.475, 9.363], [-2.455, 3.65, 9.365], [-3.62, 4.577, 9.371], [-8.9, 7.914, 9.389], [1.259, 4.425, 9.42], [0.017, 3.578, 9.429], [-7.714, 7.0, 9.422], [-5.33, 6.906, 9.433], [-5.981, 4.698, 9.451], [-6.491, 7.827, 9.493], [-4.85, 3.765, 9.507], [-4.398, 7.587, 10.16], [-5.646, 5.821, 10.258], [-7.635, 9.958, 10.468], [-3.49, 5.285, 10.524], [-1.212, 5.102, 10.546], [-2.452, 3.211, 10.637], [-7.79, 6.304, 10.636], [-8.926, 8.338, 10.653], [-1.228, 1.357, 10.708], [-0.029, 3.183, 10.763], [-6.457, 8.048, 10.877], [-4.837, 3.539, 10.906], [-3.16, 4.134, 12.136], [-0.181, 4.674, 12.139], [-6.82, 9.593, 12.156], [0.193, 1.757, 12.192], [-6.487, 6.533, 12.245], [-3.548, 7.136, 12.501], [1.545, 3.541, 12.83], [-1.461, 2.98, 12.847], [-4.784, 5.384, 12.812], [-1.81, 5.869, 12.875], [-5.195, 8.344, 12.86], [-8.162, 7.737, 12.876], [-3.508, 7.132, 14.67], [-6.45, 6.542, 14.67], [0.252, 1.785, 14.704], [-0.15, 4.735, 14.729], [-3.106, 4.155, 14.724], [-6.877, 9.504, 14.72], [-1.428, 2.969, 15.03], [1.519, 3.56, 15.037], [-1.814, 5.912, 15.039], [-8.138, 7.727, 15.038], [-5.209, 8.334, 15.044], [-4.766, 5.353, 15.032], [0.257, 1.784, 16.949], [-6.874, 9.502, 16.955], [-3.103, 4.16, 16.953], [-0.16, 4.747, 16.959], [-6.451, 6.532, 16.93], [-3.516, 7.129, 16.915], [-8.129, 7.718, 18.496], [-5.192, 8.31, 18.49], [-1.421, 2.972, 18.5], [1.518, 3.564, 18.5], [-4.779, 5.348, 18.491], [-1.845, 5.943, 18.496], [0.259, 1.785, 20.376], [-6.875, 9.5, 20.375], [-3.098, 4.159, 20.376], [-0.162, 4.752, 20.376], [-6.455, 6.533, 20.376], [-3.518, 7.126, 20.375], [-8.134, 7.72, 20.732], [-5.196, 8.313, 20.727], [-1.42, 2.972, 20.734], [1.517, 3.566, 20.734], [-4.777, 5.346, 20.726], [-1.84, 5.939, 20.731], [0.259, 1.785, 22.674], [-6.874, 9.5, 22.675], [-3.098, 4.159, 22.672], [-0.161, 4.752, 22.674], [-6.455, 6.533, 22.671], [-3.518, 7.126, 22.671], [-8.134, 7.72, 23.041], [-5.196, 8.313, 23.038], [-1.42, 2.972, 23.042], [1.517, 3.566, 23.04], [-4.776, 5.346, 23.04], [-1.839, 5.939, 23.039], [0.26, 1.784, 24.915], [-6.875, 9.501, 24.915], [-3.099, 4.159, 24.914], [-0.161, 4.752, 24.913], [-6.455, 6.534, 24.913], [-3.517, 7.126, 24.913], [-8.134, 7.721, 26.476], [-5.195, 8.315, 26.45], [-1.422, 2.971, 26.459], [1.517, 3.564, 26.459], [-4.772, 5.345, 26.466], [-1.839, 5.938, 26.462]]}}, {"contact_face": "(001)", "contact_strains_percent": [1.8, -7.0], "area_angstrom2": 44.8, "formula": "C130Mo20N30O20Ta30", "electron_barrier_eV": 3.18, "hole_barrier_eV": 2.12, "interface_energy_J_per_m2": -4.42, "k_mesh": [6, 4, 1], "largest_force_eV_per_angstrom": 0.299, "relaxation_settled": true, "thickest_mixed_layer_angstrom": 0.0, "contact_atoms": 80, "contact_atoms_over_3.6_angstrom_from_the_semiconductors": 64, "structure_from_the_learned_potential": {"lattice_angstrom": [[2.518, 3.561, 0.0], [-7.553, 7.121, 0.0], [-0.751, 2.507, 39.742]], "species": ["Ta", "Ta", "Ta", "Ta", "Ta", "N", "N", "N", "N", "N", "N", "N", "N", "N", "N", "Ta", "Ta", "Ta", "Ta", "Ta", "O", "O", "O", "O", "O", "O", "O", "O", "O", "O", "C", "C", "C", "C", "C", "C", "C", "C", "C", "C", "C", "C", "C", "C", "C", "C", "C", "C", "C", "C", "C", "C", "C", "C", "C", "C", "C", "C", "C", "C", "C", "C", "C", "C", "C", "C", "C", "C", "C", "C", "C", "C", "C", "C", "C", "C", "C", "C", "C", "C", "C", "C", "C", "C", "C", "C", "C", "C", "C", "C", "C", "C", "C", "C", "C", "C", "C", "C", "C", "C", "C", "C", "C", "C", "C", "C", "C", "C", "C", "C", "C", "C", "C", "C", "C", "C", "C", "C", "C", "C", "C", "C", "C", "C", "C", "C", "C", "C", "C", "C", "C", "C", "C", "C", "C", "C", "C", "C", "C", "C", "C", "C", "C", "C", "C", "C", "C", "C", "C", "C", "C", "C", "C", "C", "C", "C", "C", "C", "C", "C", "O", "O", "O", "O", "O", "O", "O", "O", "O", "O", "Ta", "Ta", "Ta", "Ta", "Ta", "N", "N", "N", "N", "N", "N", "N", "N", "N", "N", "Ta", "Ta", "Ta", "Ta", "Ta", "Mo", "Mo", "Mo", "Mo", "Mo", "Mo", "Mo", "Mo", "Mo", "Mo", "Ta", "Ta", "Ta", "Ta", "Ta", "N", "N", "N", "N", "N", "N", "N", "N", "N", "N", "Ta", "Ta", "Ta", "Ta", "Ta", "Mo", "Mo", "Mo", "Mo", "Mo", "Mo", "Mo", "Mo", "Mo", "Mo"], "cartesian_positions_angstrom": [[-1.895, 2.226, -12.534], [1.149, 2.947, -12.527], [-2.418, 5.066, -12.528], [-2.895, 7.919, -12.495], [-5.93, 7.215, -12.494], [-1.143, 6.84, -12.304], [-0.125, 1.178, -12.302], [-4.164, 6.148, -12.277], [-4.658, 8.99, -12.277], [-0.634, 4.008, -12.25], [-2.433, 5.029, -10.372], [1.164, 2.989, -10.368], [-5.943, 7.212, -10.338], [-1.896, 2.228, -10.336], [-2.881, 7.926, -10.338], [-0.637, 4.005, -9.889], [-4.676, 8.984, -9.65], [-4.151, 6.145, -9.651], [-0.164, 1.201, -9.472], [-1.114, 6.807, -9.471], [-1.124, 5.044, -8.301], [-0.156, 2.964, -8.304], [-6.182, 8.517, -8.229], [-2.646, 6.615, -8.226], [-3.934, 4.832, -8.192], [-4.893, 10.295, -8.191], [-3.779, 8.401, -8.06], [-5.051, 6.718, -8.065], [1.142, 4.698, -7.963], [-2.43, 3.317, -7.96], [1.274, 1.863, -6.931], [-2.55, 6.151, -6.927], [-1.244, 5.371, -6.919], [-0.035, 2.646, -6.92], [-3.8, 5.305, -6.873], [-5.023, 9.825, -6.87], [-3.792, 8.941, -6.833], [-5.025, 6.192, -6.831], [-2.513, 2.654, -6.795], [-1.277, 1.79, -6.795], [-0.009, 3.581, -5.682], [-2.532, 7.113, -5.688], [-6.284, 8.022, -5.684], [-1.266, 4.43, -5.686], [-3.788, 4.406, -5.66], [0.007, 0.05, -5.665], [-5.034, 7.14, -5.649], [-3.784, 7.998, -5.65], [-2.527, 3.562, -5.618], [1.255, 4.444, -5.615], [-2.525, 6.22, -4.415], [1.26, 1.796, -4.412], [-5.028, 9.8, -4.41], [-0.007, 2.673, -4.41], [-3.785, 5.338, -4.407], [-1.26, 5.343, -4.411], [-5.038, 6.229, -4.398], [-3.777, 8.904, -4.396], [-2.519, 2.668, -4.378], [-1.26, 1.779, -4.378], [-5.036, 7.121, -3.147], [-3.777, 8.011, -3.147], [-2.518, 3.561, -3.147], [-1.259, 4.451, -3.147], [-2.518, 7.121, -3.147], [-3.777, 4.451, -3.147], [-5.036, 10.682, -3.147], [-6.294, 8.011, -3.147], [0.0, 3.561, -3.147], [1.259, 4.451, -3.147], [-3.777, 8.902, -1.888], [-5.036, 6.231, -1.888], [-1.259, 5.341, -1.888], [-2.518, 2.67, -1.888], [-3.777, 5.341, -1.888], [-2.518, 6.231, -1.888], [1.259, 1.78, -1.888], [-5.036, 9.792, -1.888], [-1.259, 1.78, -1.888], [0.0, 2.67, -1.888], [-5.036, 7.121, -0.629], [-3.777, 8.011, -0.629], [-2.518, 3.561, -0.629], [-1.259, 4.451, -0.629], [-2.518, 7.121, -0.629], [-3.777, 4.451, -0.629], [-7.553, 7.121, -0.629], [-6.294, 8.011, -0.629], [0.0, 3.561, -0.629], [1.259, 4.451, -0.629], [-3.777, 8.902, 0.629], [-5.036, 6.231, 0.629], [-1.259, 5.341, 0.629], [-2.518, 2.67, 0.629], [-3.777, 5.341, 0.629], [-2.518, 6.231, 0.629], [1.259, 1.78, 0.629], [-5.036, 9.792, 0.629], [-1.259, 1.78, 0.629], [0.0, 2.67, 0.629], [-5.036, 7.121, 1.888], [-3.777, 8.011, 1.888], [-2.518, 3.561, 1.888], [-1.259, 4.451, 1.888], [-2.518, 7.121, 1.888], [-3.777, 4.451, 1.888], [-5.036, 10.682, 1.888], [-6.294, 8.011, 1.888], [0.0, 3.561, 1.888], [1.259, 4.451, 1.888], [-3.777, 8.902, 3.147], [-5.036, 6.231, 3.147], [-1.259, 5.341, 3.147], [-2.518, 2.67, 3.147], [-3.777, 5.341, 3.147], [-2.518, 6.231, 3.147], [-6.294, 8.902, 3.147], [-5.036, 9.792, 3.147], [-1.259, 1.78, 3.147], [0.0, 2.67, 3.147], [-5.038, 7.118, 4.396], [-3.773, 4.452, 4.397], [0.005, 3.564, 4.404], [-2.518, 7.126, 4.407], [-6.296, 8.008, 4.406], [-2.511, 3.569, 4.406], [1.26, 4.455, 4.408], [-1.253, 4.454, 4.407], [-3.781, 8.009, 4.41], [2.514, 3.562, 4.409], [-5.041, 6.226, 5.641], [-3.777, 5.344, 5.641], [0.003, 2.673, 5.661], [-1.257, 1.792, 5.658], [-2.514, 6.229, 5.675], [1.257, 1.778, 5.666], [-3.782, 8.902, 5.672], [-2.513, 2.682, 5.666], [-1.248, 5.352, 5.68], [-5.04, 9.781, 5.677], [-5.038, 7.125, 6.881], [-3.778, 4.448, 6.884], [0.01, 3.579, 6.916], [1.258, 4.44, 6.914], [-2.509, 3.609, 6.93], [-6.304, 7.969, 6.926], [-3.772, 7.993, 6.952], [-2.519, 7.138, 6.956], [2.508, 3.549, 6.953], [-1.246, 4.461, 6.956], [-5.025, 6.216, 8.057], [-3.786, 5.358, 8.057], [0.015, 2.639, 8.098], [-1.267, 1.824, 8.095], [-2.496, 2.71, 8.137], [-6.315, 8.866, 8.136], [-3.753, 8.932, 8.184], [-2.545, 6.207, 8.188], [-5.063, 9.709, 8.192], [-1.234, 5.431, 8.197], [-4.939, 6.885, 9.217], [-3.878, 4.696, 9.22], [-0.002, 3.173, 9.327], [-1.259, 1.296, 9.329], [-2.36, 3.184, 9.456], [-6.452, 8.403, 9.46], [-5.159, 10.181, 9.488], [-1.134, 4.968, 9.497], [-2.673, 6.532, 9.57], [-3.63, 8.61, 9.569], [-6.14, 6.816, 10.73], [-2.678, 4.771, 10.734], [0.89, 2.596, 10.915], [0.367, 5.434, 10.916], [-3.15, 7.573, 11.16], [-4.408, 5.796, 11.602], [-0.356, 0.814, 11.605], [-0.9, 3.659, 11.604], [-1.35, 6.559, 11.637], [-4.943, 8.601, 11.639], [-3.148, 7.579, 13.523], [0.382, 5.44, 13.553], [0.876, 2.599, 13.554], [-2.64, 4.749, 13.576], [-6.173, 6.852, 13.579], [-0.891, 3.666, 13.761], [-0.373, 0.81, 13.761], [-4.932, 8.64, 13.794], [-1.366, 6.518, 13.794], [-4.409, 5.798, 13.803], [0.871, 2.597, 15.752], [-6.18, 6.866, 15.762], [-3.152, 7.58, 15.739], [-2.642, 4.733, 15.761], [0.377, 5.441, 15.752], [-4.915, 8.647, 17.308], [-4.41, 5.799, 17.308], [-1.388, 6.513, 17.308], [-0.884, 3.663, 17.313], [-0.385, 0.815, 17.313], [0.88, 2.597, 19.181], [-6.168, 6.869, 19.178], [-3.147, 7.582, 19.177], [-2.644, 4.734, 19.179], [0.378, 5.446, 19.181], [-4.909, 8.65, 19.532], [-4.405, 5.802, 19.533], [-1.384, 6.515, 19.533], [-0.881, 3.667, 19.536], [-0.376, 0.817, 19.536], [0.88, 2.599, 21.478], [-6.169, 6.87, 21.477], [-3.148, 7.583, 21.479], [-2.644, 4.735, 21.48], [0.377, 5.447, 21.481], [-4.911, 8.65, 21.827], [-4.408, 5.802, 21.83], [-1.387, 6.514, 21.83], [-0.883, 3.667, 21.831], [-0.379, 0.817, 21.828], [0.879, 2.596, 23.703], [-6.176, 6.87, 23.703], [-3.153, 7.58, 23.707], [-2.648, 4.733, 23.706], [0.374, 5.446, 23.708], [-4.919, 8.651, 25.262], [-4.416, 5.798, 25.25], [-1.39, 6.513, 25.273], [-0.88, 3.667, 25.252], [-0.378, 0.814, 25.261]]}, "structure_relaxed_in_r2scan": {"lattice_angstrom": [[2.518, 3.561, 0.0], [-7.553, 7.121, 0.0], [-0.754, 2.497, 39.619]], "species": ["Ta", "Ta", "Ta", "Ta", "Ta", "N", "N", "N", "N", "N", "N", "N", "N", "N", "N", "Ta", "Ta", "Ta", "Ta", "Ta", "O", "O", "O", "O", "O", "O", "O", "O", "O", "O", "C", "C", "C", "C", "C", "C", "C", "C", "C", "C", "C", "C", "C", "C", "C", "C", "C", "C", "C", "C", "C", "C", "C", "C", "C", "C", "C", "C", "C", "C", "C", "C", "C", "C", "C", "C", "C", "C", "C", "C", "C", "C", "C", "C", "C", "C", "C", "C", "C", "C", "C", "C", "C", "C", "C", "C", "C", "C", "C", "C", "C", "C", "C", "C", "C", "C", "C", "C", "C", "C", "C", "C", "C", "C", "C", "C", "C", "C", "C", "C", "C", "C", "C", "C", "C", "C", "C", "C", "C", "C", "C", "C", "C", "C", "C", "C", "C", "C", "C", "C", "C", "C", "C", "C", "C", "C", "C", "C", "C", "C", "C", "C", "C", "C", "C", "C", "C", "C", "C", "C", "C", "C", "C", "C", "C", "C", "C", "C", "C", "C", "O", "O", "O", "O", "O", "O", "O", "O", "O", "O", "Ta", "Ta", "Ta", "Ta", "Ta", "N", "N", "N", "N", "N", "N", "N", "N", "N", "N", "Ta", "Ta", "Ta", "Ta", "Ta", "Mo", "Mo", "Mo", "Mo", "Mo", "Mo", "Mo", "Mo", "Mo", "Mo", "Ta", "Ta", "Ta", "Ta", "Ta", "N", "N", "N", "N", "N", "N", "N", "N", "N", "N", "Ta", "Ta", "Ta", "Ta", "Ta", "Mo", "Mo", "Mo", "Mo", "Mo", "Mo", "Mo", "Mo", "Mo", "Mo"], "cartesian_positions_angstrom": [[-1.89, 2.224, -12.505], [1.151, 2.934, -12.503], [-2.412, 5.075, -12.503], [-2.888, 7.917, -12.49], [-5.926, 7.214, -12.49], [-1.132, 6.846, -12.186], [-0.129, 1.163, -12.186], [-4.163, 6.144, -12.171], [-4.651, 8.987, -12.17], [-0.631, 4.004, -12.15], [-2.409, 5.05, -10.33], [1.148, 2.959, -10.33], [-5.942, 7.217, -10.307], [-1.89, 2.224, -10.279], [-2.872, 7.913, -10.307], [-0.631, 4.005, -9.886], [-4.661, 8.994, -9.662], [-4.154, 6.136, -9.662], [-0.131, 1.198, -9.485], [-1.13, 6.811, -9.485], [-1.101, 5.036, -8.283], [-0.158, 2.974, -8.284], [-6.202, 8.503, -8.199], [-2.613, 6.631, -8.2], [-3.908, 4.858, -8.204], [-4.911, 10.273, -8.204], [-3.772, 8.409, -8.069], [-5.042, 6.72, -8.069], [1.194, 4.671, -7.945], [-2.452, 3.332, -7.946], [1.271, 1.856, -6.924], [-2.534, 6.154, -6.925], [-1.229, 5.354, -6.914], [-0.035, 2.654, -6.915], [-3.792, 5.303, -6.884], [-5.022, 9.826, -6.884], [-3.795, 8.93, -6.848], [-5.019, 6.2, -6.848], [-2.509, 2.652, -6.799], [-1.268, 1.79, -6.796], [-0.002, 3.578, -5.682], [-2.528, 7.107, -5.685], [-6.285, 8.019, -5.688], [-1.259, 4.426, -5.682], [-3.783, 4.404, -5.672], [0.005, 0.04, -5.67], [-5.032, 7.132, -5.656], [-3.782, 7.994, -5.657], [-2.52, 3.556, -5.619], [1.259, 4.448, -5.615], [-2.525, 6.218, -4.416], [1.263, 1.786, -4.421], [-5.03, 9.794, -4.412], [0.0, 2.667, -4.412], [-3.786, 5.333, -4.415], [-1.259, 5.342, -4.415], [-5.038, 6.23, -4.402], [-3.775, 8.899, -4.405], [-2.518, 2.67, -4.382], [-1.26, 1.779, -4.382], [-5.036, 7.121, -3.147], [-3.777, 8.011, -3.147], [-2.518, 3.561, -3.147], [-1.259, 4.451, -3.147], [-2.518, 7.121, -3.147], [-3.777, 4.451, -3.147], [-5.036, 10.682, -3.147], [-6.294, 8.011, -3.147], [0.0, 3.561, -3.147], [1.259, 4.451, -3.147], [-3.777, 8.902, -1.888], [-5.036, 6.231, -1.888], [-1.259, 5.341, -1.888], [-2.518, 2.67, -1.888], [-3.777, 5.341, -1.888], [-2.518, 6.231, -1.888], [1.259, 1.78, -1.888], [-5.036, 9.792, -1.888], [-1.259, 1.78, -1.888], [0.0, 2.67, -1.888], [-5.036, 7.121, -0.629], [-3.777, 8.011, -0.629], [-2.518, 3.561, -0.629], [-1.259, 4.451, -0.629], [-2.518, 7.121, -0.629], [-3.777, 4.451, -0.629], [-7.553, 7.121, -0.629], [-6.294, 8.011, -0.629], [0.0, 3.561, -0.629], [1.259, 4.451, -0.629], [-3.777, 8.902, 0.629], [-5.036, 6.231, 0.629], [-1.259, 5.341, 0.629], [-2.518, 2.67, 0.629], [-3.777, 5.341, 0.629], [-2.518, 6.231, 0.629], [1.259, 1.78, 0.629], [-5.036, 9.792, 0.629], [-1.259, 1.78, 0.629], [0.0, 2.67, 0.629], [-5.036, 7.121, 1.888], [-3.777, 8.011, 1.888], [-2.518, 3.561, 1.888], [-1.259, 4.451, 1.888], [-2.518, 7.121, 1.888], [-3.777, 4.451, 1.888], [-5.036, 10.682, 1.888], [-6.294, 8.011, 1.888], [0.0, 3.561, 1.888], [1.259, 4.451, 1.888], [-3.777, 8.902, 3.147], [-5.036, 6.231, 3.147], [-1.259, 5.341, 3.147], [-2.518, 2.67, 3.147], [-3.777, 5.341, 3.147], [-2.518, 6.231, 3.147], [-6.294, 8.902, 3.147], [-5.036, 9.792, 3.147], [-1.259, 1.78, 3.147], [0.0, 2.67, 3.147], [-5.037, 7.118, 4.397], [-3.773, 4.45, 4.394], [-0.002, 3.555, 4.409], [-2.514, 7.12, 4.412], [-6.298, 8.004, 4.406], [-2.513, 3.563, 4.408], [1.255, 4.447, 4.403], [-1.255, 4.454, 4.412], [-3.776, 8.007, 4.407], [2.513, 3.554, 4.415], [-5.036, 6.228, 5.638], [-3.776, 5.338, 5.636], [-0.004, 2.671, 5.669], [-1.256, 1.776, 5.66], [-2.516, 6.227, 5.675], [1.248, 1.771, 5.67], [-3.778, 8.898, 5.672], [-2.507, 2.677, 5.674], [-1.249, 5.352, 5.68], [-5.043, 9.776, 5.682], [-5.038, 7.12, 6.873], [-3.776, 4.453, 6.876], [0.006, 3.579, 6.919], [1.257, 4.44, 6.918], [-2.512, 3.605, 6.93], [-6.302, 7.969, 6.93], [-3.776, 7.99, 6.943], [-2.519, 7.142, 6.942], [2.507, 3.548, 6.946], [-1.249, 4.464, 6.948], [-5.028, 6.217, 8.055], [-3.785, 5.357, 8.056], [0.017, 2.642, 8.109], [-1.277, 1.812, 8.111], [-2.504, 2.71, 8.145], [-6.31, 8.865, 8.145], [-3.746, 8.917, 8.174], [-2.549, 6.218, 8.175], [-5.052, 9.716, 8.185], [-1.243, 5.418, 8.186], [-4.974, 6.9, 9.201], [-3.841, 4.676, 9.203], [-0.005, 3.164, 9.329], [-1.254, 1.291, 9.332], [-2.389, 3.154, 9.466], [-6.422, 8.422, 9.466], [-5.13, 10.191, 9.459], [-1.164, 4.945, 9.462], [-2.676, 6.536, 9.545], [-3.619, 8.599, 9.544], [-6.165, 6.814, 10.744], [-2.648, 4.762, 10.745], [0.883, 2.579, 10.923], [0.376, 5.437, 10.924], [-3.148, 7.568, 11.147], [-4.406, 5.789, 11.539], [-0.353, 0.795, 11.568], [-0.906, 3.66, 11.568], [-1.369, 6.523, 11.591], [-4.926, 8.615, 11.591], [-3.147, 7.569, 13.411], [0.385, 5.43, 13.432], [0.874, 2.587, 13.432], [-2.646, 4.728, 13.447], [-6.166, 6.85, 13.448], [-0.89, 3.657, 13.751], [-0.369, 0.799, 13.751], [-4.929, 8.64, 13.764], [-1.366, 6.498, 13.764], [-4.406, 5.789, 13.766], [0.878, 2.585, 15.672], [-6.168, 6.856, 15.678], [-3.147, 7.569, 15.656], [-2.644, 4.722, 15.678], [0.381, 5.432, 15.672], [-4.908, 8.637, 17.234], [-4.406, 5.789, 17.234], [-1.387, 6.502, 17.234], [-0.881, 3.653, 17.237], [-0.378, 0.804, 17.236], [0.881, 2.585, 19.114], [-6.168, 6.858, 19.114], [-3.147, 7.57, 19.114], [-2.644, 4.721, 19.115], [0.378, 5.433, 19.115], [-4.91, 8.638, 19.472], [-4.406, 5.789, 19.47], [-1.385, 6.502, 19.474], [-0.881, 3.653, 19.474], [-0.378, 0.805, 19.474], [0.881, 2.585, 21.406], [-6.168, 6.858, 21.406], [-3.147, 7.57, 21.406], [-2.644, 4.721, 21.409], [0.378, 5.434, 21.408], [-4.91, 8.638, 21.765], [-4.406, 5.79, 21.765], [-1.385, 6.502, 21.766], [-0.881, 3.653, 21.765], [-0.378, 0.804, 21.765], [0.881, 2.585, 23.643], [-6.168, 6.858, 23.643], [-3.145, 7.57, 23.645], [-2.644, 4.721, 23.646], [0.376, 5.434, 23.646], [-4.913, 8.639, 25.207], [-4.406, 5.788, 25.202], [-1.385, 6.502, 25.224], [-0.881, 3.654, 25.202], [-0.374, 0.804, 25.208]]}}], "notes_on_the_results": {"notes": ["the relaxation of cell 1 stopped before it had settled, so those values aren't a fully relaxed interface's", "the search could add or remove atoms at the chemical potentials given, as if from a reservoir, and the interface energy includes what that gained; had the two crystals been their only source, with pure elements left over, the same cells would give −2.78 J/m², or less if those elements reacted in turn"]}, "run_times": ["structure search with the learned potential PET-MAD, 3 runs (230 to 300 atoms): 1,886 to 2,422 s each on 16 vCPUs (AMD EPYC).", "r²SCAN relaxation in our DFT code, 3 runs (230 to 300 atoms): 1,299 to 2,483 s each on 16 vCPUs (AMD EPYC, Intel Xeon).", "r²SCAN single point in our DFT code, 3 runs (230 to 300 atoms): 745 to 1,551 s each on 16 vCPUs (AMD EPYC)."]}